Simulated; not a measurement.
{"formula": "Hf9W4Ni", "space_group": "P6_3/mmc", "property": "orbital make-up of the electronic states", "method": {"name": "r²SCAN, with Löwdin's projections of the states", "program": "our DFT code", "known_error": "In our tests on 61 crystals, our DFT code and VASP agreed within 0.05 eV on a centre and 1 point on a share nine times in ten, but another choice of orbitals often changes a share by 10 to 60% of itself, and typically moves a centre by 0.1 eV, or by 0.3 for an early metal's d and 0.7 for a metal's p."}, "notes": ["Our DFT code projects the states on free atoms' orbitals, made orthogonal by Löwdin's method, and our own script averages over energy, so counts and shares are approximate.", "A shell's centre is the mean energy of the middle 80% of its filled states, over all its element's atoms, and its marks are the means around their 10% and 90% points. Its count includes its share of the bonds, so a formally empty shell has one too.", "Energies are from the Fermi level, and states are counted down to −12 eV, or −17 for Hf 5d and W 5d. A shell may have gaps between its marks, so its centre is a mean and needn't be a level. Weight in a distant band can pull a mark far out, and the centre too.", "Densities of states are of both spins, and are converged to about 5%, except beside narrow peaks and in dips. Those at the Fermi level are averaged over about 0.1 eV, so beside a steep edge they take in its tail.", "The rest of the states lies in shells that aren't named, such as most elements' outer s, or in no orbital, as between the atoms. Most metals' empty p shells aren't projected on, so their neighbours' counts and shares take in part of that weight.", "These states are calculated without spin–orbit coupling, which would split Hf 5d and W 5d."], "values": {"filled_shells": {"Hf 5d": {"electrons_per_atom": 3.0, "centre_eV": -1.66, "lower_mark_eV": -3.8, "upper_mark_eV": -0.3}, "W 5d": {"electrons_per_atom": 5.1, "centre_eV": -2.08, "lower_mark_eV": -4.1, "upper_mark_eV": -0.5}, "Ni 3d": {"electrons_per_atom": 8.8, "centre_eV": -2.55, "lower_mark_eV": -3.2, "upper_mark_eV": -1.4}}, "states_at_the_fermi_level_per_eV_per_atom": 0.91, "mean_states_per_eV_per_atom_in_ranges_from_the_fermi_level": {"−1.5 to 0 eV": 1.24, "−0.3 to 0 eV": 1.07, "0 to 0.3 eV": 0.59, "0 to 1.5 eV": 0.68}, "shares_at_the_fermi_level_percent": {"Hf 5d": 53, "W 5d": 23, "Ni 3d": 3, "the rest": 21}, "states_at_the_fermi_level_per_eV_per_atom_of_its_element": {"Hf 5d": 0.75, "W 5d": 0.72, "Ni 3d": 0.41}}, "structure": {"cell": {"a": 8.684, "c": 8.437}, "sites": [["Hf", "6h", 0.542, 0.084, 0.25], ["Hf", "12k", 0.2, 0.4, 0.0588], ["W", "2a", 0, 0, 0], ["W", "6h", 0.8886, 0.7772, 0.25], ["Ni", "2c", "1/3", "2/3", 0.25]], "relaxed_in": "r²SCAN", "starting_structure": "a calculated one from the Materials Project"}, "ground_state": {"method": "r²SCAN", "program": "our DFT code", "energy_above_hull_meV_per_atom": 0, "magnetic_order": "none"}, "notes_on_the_results": {"notes": ["Within 1.5 eV of the Fermi level the density of states, per eV and atom and averaged over about 0.1 eV, is highest (1.56) at −1.30 eV. It stays above half of that from −2.03 to +0.03 eV, which reaches beyond those 1.5 eV. Within 1.5 eV of the Fermi level it is lowest (0.49) at +0.20 eV."]}, "run_times": {"this_property": ["Our DFT code, r²SCAN single point with density of states (28 atoms, 5×5×5 k-mesh, 648-point k-mesh for the density of states): 4.3 min on 16 vCPUs (AMD EPYC)."]}}